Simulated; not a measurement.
{"formula": "ZrOS", "space_group": "P2_13", "property": "Seebeck coefficient against doping and temperature", "of": {"carriers": "electrons"}, "method": {"name": "Boltzmann equation at a constant relaxation time, on r²SCAN's bands with spin–orbit coupling", "program": "The DFT code and BoltzTraP2 26.3.1"}, "notes": ["BoltzTraP2 interpolated the bands from 67 k-points that symmetry leaves distinct, and misses further points near the edges by about 3 meV.", "Each mass is that of one parabolic band with as many electrons and the same conductivity or Seebeck coefficient.", "While one sign of carrier conducts, the coefficient depends on how the relaxation time changes with energy, and not on its length. The second set of values has scattering in proportion to the density of states, which in doped crystals missed measurements by more, nearly always falling short, and sometimes had the wrong sign.", "Doping only moves the Fermi level in the static crystal's bands, which is crude at 10²¹ per cm³. Phonon drag and polarons are left out, and whether the crystal can be so doped or so heated isn't calculated.", "The remaining notes are on the crystal's structure and ground state.", "The gap in r²SCAN is typically 20 to 30% too narrow, by our tests."], "caution": "Some of these results are doubtful; see the notes after them.", "structure": {"cell": {"a": 5.723}, "sites": [["Zr", "4a", 0.3213, 0.3213, 0.3213], ["O", "4a", 0.905, 0.905, 0.905], ["S", "4a", 0.5821, 0.5821, 0.5821]], "relaxed_in": "r²SCAN", "starting_structure": "a measured one from the Crystallography Open Database"}, "values": {"net_doping_per_cm3": [1e+18, 1e+19, 1e+20, 1e+21], "seebeck_coefficient_microvolt_per_K": {"300 K": [-651, -453, -263, -100], "600 K": [-739, -541, -344, -154], "900 K": [-779, -581, -383, -188]}, "seebeck_coefficient_with_scattering_by_density_of_states_microvolt_per_K": {"300 K": [-569, -373, -195, -95], "600 K": [-698, -500, -307, -133], "900 K": [-745, -546, -349, -157]}, "conductivity_over_relaxation_time_1e18_per_ohm_m_s": {"300 K": [0.021, 0.21, 2.0, 18], "600 K": [0.018, 0.18, 1.8, 18], "900 K": [0.017, 0.17, 1.7, 17]}, "fermi_level_above_the_conduction_band_bottom_eV": {"300 K": [-0.13, -0.07, 0.0, 0.09], "600 K": [-0.32, -0.2, -0.08, 0.08], "900 K": [-0.52, -0.35, -0.16, 0.04]}, "conductivity_mass_in_electron_masses": {"300 K": [1.4, 1.4, 1.4, 1.6], "600 K": [1.5, 1.5, 1.6, 1.6], "900 K": [1.6, 1.6, 1.6, 1.7]}, "seebeck_mass_in_electron_masses": {"300 K": [3.4, 3.4, 3.5, 3.6], "600 K": [3.4, 3.4, 3.3, 3.2], "900 K": [3.1, 3.1, 3.0, 2.9]}, "highest_power_factor_over_relaxation_time_1e10_W_per_m_K2_s": {"300 K": 19, "600 K": 42, "900 K": 58}, "doping_at_that_power_factor_per_cm3": {"300 K": 5e+20, "600 K": 9e+20, "900 K": 1e+21}, "seebeck_coefficient_at_that_power_factor_microvolt_per_K": {"300 K": -144, "600 K": -163, "900 K": -188}, "gap_of_these_bands_eV": 2.79}, "ground_state": {"method": "r²SCAN", "program": "dft", "energy_above_hull_meV_per_atom": 0, "magnetic_order": "none"}, "notes_on_the_results": {"notes": ["The bands have a gap of 2.79 eV, against a gap of 2.85 eV without spin–orbit coupling.", "Within 0.3 eV of their bottom, the conduction bands have minima at a point near k = (0.39, 0.39, 0.39) (8 valleys, with one spin), at a point near k = (0.39, 0.39, 0.39) (8 valleys, with one spin, 0.03 eV higher), at a point near k = (0.5, 0.4, 0.4) (one valley, with one spin, 0.07 eV higher), at R (one valley, with one spin, 0.15 eV higher) and further off at other points. Here k is in the reciprocal axes of the conventional cell. Valleys with a barrier of under 15 meV between them count as one. Where the coupling parts the spins, a valley that is named for a point may lie beside it.", "The highest power factor is sought among the dopings of 10¹⁷ to 10²¹ per cm³ that give the coefficient the carriers' own sign, and leave the Fermi level within 0.5 eV of the gap. At 900 K it is still rising at one of those limits.", "The remaining notes are on the crystal's structure and ground state.", "An estimate puts this formula's other structure higher. It rests on a stored DFT result in the DFT code's r²SCAN+rVV10, shifted by a fit to the scale of the DFT code's r²SCAN. Only the shift depends on a structure that a learned potential relaxed."], "on_the_method": {"known_error": "In our only tests with gaps over 1 eV in r²SCAN, on three oxides and TiCoSb, whose gaps reach 2.2 eV, it fell short of all 14 measured coefficients, typically by a third."}}, "run_times": {"this_property": ["r²SCAN+SOC single point with band energies, 2 runs (12 atoms, 54 k-points): 11 s (bands at 22 k-points) and 30 s (bands at 81 k-points) on 16 vCPUs (AMD EPYC).", "r²SCAN+SOC single point with band energies (12 atoms, 54 k-points, bands at 4 k-points): 19 s on 4 vCPUs (AMD EPYC).", "BoltzTraP2, band interpolation and Boltzmann transport (12 atoms, 24 bands, 67 irreducible k-points): 8 s on 4 vCPUs (AMD EPYC).", "BoltzTraP2, band interpolation and search for valleys (12 atoms, 24 bands, 67 irreducible k-points): 3 s on 4 vCPUs (AMD EPYC).", "Together these used 13 vCPU-minutes."]}}